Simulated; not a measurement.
{"formula": "C15H17ClN2O", "space_group": "P-1", "property": "Bader charges", "method": {"name": "r²SCAN+rVV10, with Bader's analysis of the density", "program": "our DFT code", "known_error": "In our tests on over 100 crystals, our DFT code's and VASP's mean charges of an element differed by 0.01 e in the median, and by about 0.3 e at most, in perchlorates, where our DFT code's match a calculation with all the electrons."}, "notes": ["Sites are numbered by element in the order of the structure's list, and are given only where an element's atoms differ by 0.05 e or more.", "A Bader charge is not an oxidation state: in a salt it's usually smaller, and in an alloy it also counts how the atoms share the space.", "Our own script averages the atoms' charges, and gives any maximum of the density on a bond between two like atoms of a non-metal or metalloid to those atoms."], "caution": "The crystal's structure or ground state is in some doubt; see the notes after the results.", "structure": {"cell": {"a": 6.856, "b": 9.371, "c": 11.215, "alpha": 67.72, "beta": 82.97, "gamma": 76.04}, "sites": [["C", "2i", 0.0449, 0.0681, 0.1968], ["C", "2i", 0.1205, 0.8935, 0.2445], ["C", "2i", 0.1588, 0.8174, 0.1568], ["C", "2i", 0.1772, 0.6463, 0.5837], ["C", "2i", 0.1912, 0.6696, 0.4547], ["C", "2i", 0.2239, 0.4732, 0.8122], ["C", "2i", 0.2273, 0.4953, 0.6807], ["C", "2i", 0.2351, 0.6588, 0.1768], ["C", "2i", 0.2546, 0.5362, 0.4166], ["C", "2i", 0.2698, 0.6104, 0.0623], ["C", "2i", 0.2788, 0.3238, 0.9035], ["C", "2i", 0.2893, 0.3622, 0.6428], ["C", "2i", 0.2995, 0.3882, 0.5098], ["C", "2i", 0.3367, 0.1921, 0.8657], ["C", "2i", 0.3427, 0.2105, 0.7375], ["H", "2i", 0.1149, 0.9047, 0.7754], ["H", "2i", 0.0614, 0.1189, 0.0924], ["H", "2i", 0.1212, 0.9042, 0.4194], ["H", "2i", 0.1291, 0.7486, 0.6115], ["H", "2i", 0.1276, 0.123, 0.2387], ["H", "2i", 0.1253, 0.6007, 0.0374], ["H", "2i", 0.1334, 0.8932, 0.0572], ["H", "2i", 0.1816, 0.5762, 0.8394], ["H", "2i", 0.2804, 0.3071, 1.0046], ["H", "2i", 0.3085, 0.0753, 0.4301], ["H", "2i", 0.3171, 0.9507, 0.5692], ["H", "2i", 0.3408, 0.4324, 0.2827], ["H", "2i", 0.3479, 0.2874, 0.4797], ["H", "2i", 0.3722, 0.4957, 0.0834], ["H", "2i", 0.3278, 0.6982, 0.9791], ["H", "2i", 0.378, 0.0749, 0.9381], ["H", "2i", 0.3896, 0.1084, 0.709], ["O", "2i", 0.2244, 0.019, 0.5007], ["N", "2i", 0.1433, 0.8275, 0.3714], ["N", "2i", 0.2796, 0.5411, 0.2888], ["Cl", "2i", 0.4837, 0.2004, 0.2669]], "relaxed_in": "r²SCAN+rVV10", "starting_structure": "a measured one from the Crystallography Open Database"}, "values": {"mean_charges_e": {"C": 0.11, "H": 0.18, "O": -1.23, "N": -1.35, "Cl": -0.77}, "charges_of_unlike_sites_e": {"C1": -0.04, "C2": 0.56, "C3": 0.05, "C4": 0.01, "C5": 0.4, "C6": -0.04, "C7": 0.0, "C8": 0.56, "C9": 0.39, "C10": -0.04, "C11": -0.05, "C12": 0.0, "C13": 0.0, "C14": -0.04, "C15": -0.04, "H1": 0.08, "H2": 0.03, "H3": 0.51, "H4": 0.08, "H5": 0.07, "H6": 0.05, "H7": 0.04, "H8": 0.05, "H9": 0.06, "H10": 0.59, "H11": 0.59, "H12": 0.48, "H13": 0.09, "H14": 0.06, "H15": 0.07, "H16": 0.04, "H17": 0.08}, "mean_basin_volumes_Å3": {"C": 9.9, "H": 5.4, "O": 19.2, "N": 13.2, "Cl": 34.3}}, "ground_state": {"method": "r²SCAN+rVV10", "program": "our DFT code", "energy_above_hull_meV_per_atom": 143, "magnetic_order": "none"}, "notes_on_the_results": {"notes": ["The remaining notes are on the crystal's structure and ground state.", "Its volume ends 6% smaller than in the measured structure from which it began. The calculation leaves out thermal and zero-point expansion.", "In our tests on crystals of molecules, so narrow a gap in r²SCAN+rVV10 was typically 25 to 40% narrower than HSE06's, which may itself be too narrow."]}, "run_times": {"this_property": ["Our DFT code, r²SCAN+rVV10 single point with Bader charges (72 atoms, 72 k-points): 35 s on 16 vCPUs (AMD EPYC)."]}}